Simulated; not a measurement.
{"formula": "FrHCl6", "space_group": "C2/m", "property": "one free layer's structure and bands, and the energy to peel it off the crystal", "method": {"name": "r²SCAN+rVV10, with HSE06 for the gap that is marked so", "program": "dft", "known_error": "In our tests its exfoliation energies lay within the wide scatter of measurements for three crystals and 35% under the one measurement for a fourth, the gaps of 11 monolayers were on average a fifth narrower than tunnelling spectra give on a substrate (which itself narrows them), and the ionisation energies of three dichalcogenides were within 0.15 eV of the usual values on a substrate, so that with the narrow gaps their affinities came out 0.4 to 0.6 eV too large, while wide-gap BN's ionisation energy was 1.5 eV too small. Those tests were all without HSE06."}, "notes": ["Here k is in the reciprocal vectors of the layer's cell.", "The layer's other figures leave out spin–orbit coupling.", "The shortest contact between the crystal's layers is Cl–Cl.", "The layer was relaxed with about 14 Å of vacuum between its images, keeping its symmetry, and wasn't tested for distortions or unstable vibrations. Its cell is converged to about 0.3% by its stress, with any steps made between relaxations in fixed cells.", "The space group and the ground state are the bulk crystal's, as are the sizes of the errors in the later notes, though their warnings about the method hold for the layer too.", "The remaining notes are on the crystal's structure and ground state.", "Nearly all the compounds of Fr from which the hull is built are copies of like elements' compounds, so a missing competing phase is likelier than usual.", "The gap of a halide in r²SCAN+rVV10 is typically 25 to 35% too narrow, by our tests."], "caution": "Some of these results are doubtful; see the notes after them.", "structure": {"free_layer": {"layer_group_in_its_standard_setting": "c2/m11", "cell": {"a": 5.346, "b": 5.346, "gamma": 104.76}, "columns": ["element", "x", "y", "height_Å"], "atoms": [["Fr", 0.0, 0.0, 0.0], ["H", 0.5, 0.5, 0.0], ["Cl", 0.1035, 0.8965, -3.531], ["Cl", 0.318, 0.682, -2.611], ["Cl", 0.6089, 0.3911, -1.25], ["Cl", 0.3911, 0.6089, 1.25], ["Cl", 0.682, 0.318, 2.611], ["Cl", 0.8965, 0.1035, 3.531]], "relaxed_in": "r²SCAN+rVV10"}, "bulk_crystal": {"cell": {"a": 8.732, "b": 6.477, "c": 7.975, "beta": 94.79}, "sites": [["Fr", "2a", 0, 0, 0], ["H", "2b", 0, 0.5, 0], ["Cl", "4i", 0.1619, 0, 0.4404], ["Cl", "4i", 0.3582, 0, 0.3178], ["Cl", "4i", 0.3758, 0, 0.8487]], "relaxed_in": "r²SCAN+rVV10", "starting_structure": "a guess, made by putting other elements into another crystal's structure, with its cell estimated from like compounds, by learned potentials and a fit to DFT's volumes"}}, "values": {"exfoliation_energy_meV_per_Å2": 11.9, "exfoliation_energy_meV_per_atom": 42, "layer_band_gap_eV": 3.25, "layer_gap_is_direct": null, "layer_least_direct_gap_eV": 3.27, "layer_least_direct_gap_at": "k = (0.5, −0.5)", "layer_band_gap_hse06_eV": 4.47, "layer_band_gap_with_spin_orbit_eV": 3.24, "layer_ionisation_energy_eV": 7.57, "layer_electron_affinity_eV": 4.32, "layer_magnetic_order": "none", "layer_thickness_between_outermost_nuclei_Å": 7.06, "layer_strain_when_freed_percent": {"least": -3.0, "greatest": 0.8}, "layer_spacing_in_the_crystal_Å": 7.95, "shortest_contact_between_layers_Å": 3.06}, "ground_state": {"method": "r²SCAN+rVV10", "program": "dft", "energy_above_hull_meV_per_atom": 27, "magnetic_order": "none"}, "notes_on_the_results": {"notes": ["The layer's gap comes out indirect, with its valence top at k = (0.5, −0.5) and its conduction bottom at a point near k = (0.14, −0.14), but by under 0.1 eV, too little for the method to settle.", "In HSE06, by the DFT code, at the same positions and without spin–orbit coupling, the layer's gap is 4.47 eV, direct or nearly so. The crystal's gap in HSE06 is 3.80 eV.", "In the DFT code's r²SCAN+rVV10, the layer's gap is 3.24 eV with spin–orbit coupling and 3.25 eV without.", "The remaining notes are on the crystal's structure and ground state.", "The crystal's relaxation began in space group P-1 with 8 atoms in the primitive cell, and ended within 0.03 Å of the higher symmetry of space group C2/m."]}, "run_times": {"this_property": ["r²SCAN+rVV10 single point, 12 runs (8 atoms): from 33 s (15 k-points, cell with vacuum) to 62 s (100 k-points) on 4 vCPUs (Intel Xeon), summing to 8.3 min.", "r²SCAN+rVV10 relaxation in a fixed cell, 7 runs (8 atoms): from 38 s (100 k-points, 4 steps) to 59 s (25 k-points, cell with vacuum, 4 steps) on 16 vCPUs (Intel Xeon), summing to 5.6 min.", "r²SCAN+rVV10 single point with band energies, 2 runs (8 atoms, bands at 55 k-points): 16 s (25 k-points, cell with vacuum) and 23 s (21 k-points) on 16 vCPUs (Intel Xeon).", "r²SCAN+rVV10 single point with band energies, 2 runs (8 atoms, bands at 21 k-points): 43 s (21 k-points) and 47 s (25 k-points, cell with vacuum) on 4 vCPUs (Intel Xeon).", "HSE06 single point with band energies, 2 runs (8 atoms): 22 s (15 k-points, bands at 3 k-points, cell with vacuum) and 26 s (48 k-points, bands at 6 k-points) on 16 vCPUs (Intel Xeon).", "r²SCAN+rVV10+SOC single point with band energies (8 atoms, 15 k-points, bands at 12 k-points, cell with vacuum): 39 s on 16 vCPUs (Intel Xeon).", "Together these used 2.7 vCPU-hours."]}}